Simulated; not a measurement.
{"material": "amorphous Zr₀.₉La₀.₁O₁.₄₂N₀.₃₅ on monolayer WS₂", "family": "amorphous insulators on monolayer channels", "design": {"channel": "WS2", "host": "Zr", "guest": "La", "share": 0.1, "nitrogen": 0.2}, "what": "one periodic stack of amorphous Zr₀.₉La₀.₁O₁.₄₂N₀.₃₅ and monolayer WS₂, with two interfaces", "formula": "La4W12Zr36H8N14O61S24", "method": "A stack is periodic, with one perfect trigonal prismatic sheet of 12 formula units between the two faces of a film of the insulator. The film was melted and quenched alone by the learned potential PET-MAD, with every mass set to 25 u, and four hydrogens on each face, which extra anions balance (two H₂O in an oxide). Restraints kept it within 21 Å, the anions apart, and each hydrogen on an anion near its face. That potential, with D3's dispersion, laid the sheet on the film and set the stack's height. Then r²SCAN+rVV10 relaxed its atoms for up to about eight steps at Γ, and r²SCAN at one other k-point lined up the sheet and the film's middle by the potentials at their atoms. The insulator's edges are medians over 6 cells of the glass alone, which PET-MAD quenched and r²SCAN relaxed. They are from PBE0 with 1/ε∞ of exact exchange, in one snapshot of PET-MAD's zero-point and 300 K vibrations. The sheet is cut from the 2H crystal, as r²SCAN+rVV10 relaxes that. Its edges are the free sheet's in HSE06, each moved as spin–orbit coupling moves r²SCAN's. The code is our DFT code, but for the crystal, the spin–orbit shifts and the glass's ε∞, which are VASP's.", "check_against_measurements": {"summary": "This method failed its check, against 20 barriers for holes by photoemission on MoS₂ and WS₂ of one or more layers. A change of insulator was 1.31 eV off (root mean square), where 0.5 was allowed and predicting no change gives 1.28. The values were 1.0 eV off, and the worst, one each of TiO₂ and ZnO, 2.5 eV. Three changes of channel on silica were 0.95 eV off, against 0.57. Six conduction edges by internal photoemission were from 0.4 eV too low to 1.4 eV too high. These figures are from before hydrogen was tethered to the anions in the melt. The channel's gap, which the barrier for electrons subtracts, is unchecked, as are the density, the permittivity and the bonds.", "properties": {}}, "caveats": ["The barriers rest on the dipoles of the film's faces, which the potential and the assumed amount of hydrogen set, and the standard errors leave that out. The potential feels no long-range field, and nothing keeps a film unpolarised. So a stack's barriers are for the film's middle, between faces whose own can differ by 2 eV. An insulator that is grown on a sheet may meet it quite differently, and its screening of the sheet's gap isn't included.", "A stack has a gap if r²SCAN gives it over 0.3 eV at its one k-point. The others are averaged in, and the mean is unsound if they are the majority.", "By our own rule, a cell is partly crystallised if its cations' strongest Bragg peak is over half a perfect crystal's. Glassy ones have 0.15 to 0.4 of it, and some lie between.", "The hybrid's gaps of these glasses can miss those of real films by about 2 eV either way. Silica's is 9.9 eV against a measured 8.9 (Afanas'ev and Stesmans, 2000).", "The quick quench leaves defects in some films, such as molecules of water, or silicon with under four anions."], "against_photoemission": "This very pair wasn't compared. In the check's ZrO₂ on monolayer WS₂, the barrier for holes is 0.57 eV below one group's measured value. Nitrogen moves the valence edge, and this design may miss by another amount.", "this_stack": {"electron_barrier_ev": 1.69, "hole_barrier_ev": 0.358, "r2scan_gap_at_one_k_point_ev": 1.832}, "mean_of_all_stacks": {"electron_barrier_ev": 1.649, "hole_barrier_ev": 0.398, "percent_with_a_gap": 100.0}, "partly_crystallised": false, "strongest_bragg_peak_of_the_cations": 0.432, "closest_pair_across_without_hydrogen": {"atoms": "S–O", "angstrom": 2.81}, "hydrogens_on_no_anion": 0, "quench_ps": 13.8, "structure_from_learned_potential": {"lattice_angstrom": [[10.97, 0.0, 0.0], [-5.485, 9.5, 0.0], [0.0, 0.0, 23.792]], "sites_fractional": [["W", 0.1768, 0.6841, 0.0717], ["S", 0.8428, 0.3515, 0.0053], ["S", 0.8431, 0.3504, 0.1369], ["W", 0.3424, 0.0155, 0.072], ["S", 0.0097, 0.6838, 0.0061], ["S", 0.0096, 0.6846, 0.1376], ["W", 0.1764, 0.1834, 0.0707], ["S", 0.8436, 0.8506, 0.005], ["S", 0.8441, 0.8563, 0.1352], ["W", 0.3431, 0.5169, 0.0714], ["S", 0.0113, 0.1851, 0.0044], ["S", 0.0102, 0.1842, 0.1358], ["W", 0.509, 0.8504, 0.071], ["S", 0.1773, 0.5179, 0.0057], ["S", 0.1762, 0.5163, 0.1369], ["W", 0.509, 0.3507, 0.071], ["S", 0.1751, 0.0141, 0.0068], ["S", 0.1762, 0.0178, 0.1372], ["W", 0.6769, 0.6851, 0.0708], ["S", 0.3435, 0.3513, 0.0055], ["S", 0.3422, 0.3489, 0.1363], ["W", 0.8434, 0.0195, 0.0696], ["S", 0.5096, 0.6834, 0.0054], ["S", 0.5108, 0.6838, 0.1366], ["W", 0.6769, 0.1846, 0.071], ["S", 0.3424, 0.8502, 0.0057], ["S", 0.3434, 0.8502, 0.1374], ["W", 0.8434, 0.5175, 0.0716], ["S", 0.5084, 0.1836, 0.0068], ["S", 0.5098, 0.1843, 0.1369], ["W", 0.0095, 0.8502, 0.0717], ["S", 0.6767, 0.5177, 0.0056], ["S", 0.6746, 0.5167, 0.1364], ["W", 0.0098, 0.3508, 0.0708], ["S", 0.6749, 0.0174, 0.0046], ["S", 0.6763, 0.018, 0.1356], ["O", 0.6997, 0.2156, 0.7611], ["N", 0.3212, 0.2117, 0.7727], ["O", 0.5218, 0.2563, 0.6592], ["Zr", 0.7795, 0.4768, 0.3258], ["O", 0.0318, 0.1888, 0.8087], ["N", 0.4704, 0.7603, 0.7316], ["O", 0.8641, 0.9266, 0.6346], ["Zr", 0.8958, 0.4677, 0.4443], ["O", 0.9446, 0.6466, 0.2851], ["O", 0.5103, 0.6445, 0.5799], ["N", 0.0276, 0.8313, 0.483], ["Zr", 0.569, 0.6066, 0.2506], ["O", 0.2325, 0.9717, 0.6961], ["N", 0.8948, 0.3969, 0.3557], ["O", 0.0556, 0.3978, 0.447], ["N", 0.5579, 0.3407, 0.8505], ["La", 0.8262, 0.8165, 0.4267], ["Zr", 0.4957, 0.7376, 0.4915], ["Zr", 0.4513, 0.7752, 0.3496], ["Zr", 0.727, 0.3665, 0.5597], ["O", 0.0855, 0.4125, 0.5937], ["O", 0.5597, 0.9252, 0.5306], ["Zr", 0.0275, 0.2138, 0.6335], ["O", 0.1008, 0.113, 0.6912], ["Zr", 0.1223, 0.1238, 0.3555], ["O", 0.3271, 0.4821, 0.8183], ["O", 0.944, 0.4466, 0.7614], ["N", 0.2514, 0.9559, 0.3688], ["N", 0.8029, 0.411, 0.6482], ["N", 0.334, 0.261, 0.375], ["Zr", 0.328, 0.2215, 0.6811], ["O", 0.0513, 0.0561, 0.4317], ["La", 0.7903, 0.1398, 0.357], ["Zr", 0.1336, 0.3625, 0.5158], ["O", 0.3025, 0.0379, 0.4851], ["Zr", 0.8357, 0.9013, 0.2715], ["O", 0.568, 0.7077, 0.4152], ["O", 0.8287, 0.0802, 0.2544], ["O", 0.637, 0.279, 0.2797], ["O", 0.6824, 0.1661, 0.5842], ["Zr", 0.0423, 0.7314, 0.5492], ["O", 0.3903, 0.7982, 0.4343], ["O", 0.0522, 0.9597, 0.2882], ["Zr", 0.2219, 0.836, 0.4411], ["N", 0.2924, 0.3253, 0.6128], ["O", 0.5157, 0.0803, 0.8886], ["O", 0.2431, 0.7856, 0.53], ["Zr", 0.3863, 0.6828, 0.8092], ["O", 0.2827, 0.1646, 0.8988], ["Zr", 0.6771, 0.1816, 0.6718], ["N", 0.542, 0.9836, 0.3369], ["O", 0.1565, 0.9445, 0.8249], ["Zr", 0.7313, 0.7452, 0.5934], ["Zr", 0.1635, 0.8429, 0.2987], ["Zr", 0.6143, 0.0295, 0.8239], ["O", 0.6822, 0.4739, 0.7571], ["Zr", 0.0125, 0.5113, 0.68], ["O", 0.4936, 0.9881, 0.6618], ["O", 0.7225, 0.8087, 0.5147], ["O", 0.5986, 0.6594, 0.8003], ["O", 0.5171, 0.4437, 0.4591], ["Zr", 0.3379, 0.8597, 0.7134], ["O", 0.3253, 0.9836, 0.259], ["Zr", 0.7658, 0.4075, 0.8142], ["Zr", 0.4308, 0.2255, 0.4451], ["O", 0.0024, 0.6918, 0.7087], ["O", 0.5737, 0.2292, 0.3939], ["La", 0.4158, 0.007, 0.5683], ["N", 0.6064, 0.7722, 0.293], ["O", 0.2209, 0.7257, 0.7876], ["O", 0.8674, 0.9667, 0.3494], ["Zr", 0.6807, 0.8031, 0.7436], ["Zr", 0.1119, 0.0486, 0.5128], ["O", 0.8076, 0.2404, 0.8522], ["Zr", 0.1017, 0.0735, 0.779], ["O", 0.9425, 0.8705, 0.7525], ["O", 0.4504, 0.4341, 0.7063], ["Zr", 0.4627, 0.4788, 0.382], ["O", 0.52, 0.8384, 0.8568], ["O", 0.0713, 0.2747, 0.3426], ["N", 0.8976, 0.5317, 0.5251], ["O", 0.6748, 0.677, 0.6784], ["O", 0.1377, 0.9575, 0.5887], ["Zr", 0.6605, 0.4774, 0.6736], ["O", 0.7561, 0.0011, 0.7785], ["O", 0.901, 0.7166, 0.6117], ["Zr", 0.119, 0.4857, 0.3628], ["Zr", 0.4395, 0.4201, 0.5465], ["O", 0.2366, 0.6926, 0.3192], ["O", 0.323, 0.5386, 0.3707], ["La", 0.3427, 0.5567, 0.6556], ["O", 0.5941, 0.5019, 0.3173], ["O", 0.2169, 0.684, 0.6615], ["O", 0.9023, 0.601, 0.8417], ["O", 0.6423, 0.5058, 0.5861], ["O", 0.7822, 0.7099, 0.2374], ["O", 0.7649, 0.0209, 0.4413], ["O", 0.3357, 0.5276, 0.5062], ["O", 0.7958, 0.5617, 0.4017], ["O", 0.3596, 0.4925, 0.2491], ["O", 0.7761, 0.2678, 0.4862], ["O", 0.514, 0.2667, 0.5325], ["Zr", 0.0411, 0.7441, 0.7912], ["N", 0.9844, 0.1475, 0.5447], ["Zr", 0.9174, 0.243, 0.7605], ["O", 0.2589, 0.26, 0.4997], ["Zr", 0.018, 0.883, 0.6659], ["O", 0.1027, 0.385, 0.7017], ["Zr", 0.3729, 0.1152, 0.8377], ["Zr", 0.4552, 0.0987, 0.3248], ["O", 0.4387, 0.0013, 0.7846], ["N", 0.854, 0.1679, 0.6801], ["O", 0.0881, 0.6332, 0.4163], ["Zr", 0.769, 0.087, 0.5156], ["Zr", 0.472, 0.4344, 0.794], ["H", 0.8902, 0.6778, 0.2594], ["H", 0.7868, 0.0965, 0.2217], ["H", 0.6403, 0.27, 0.2394], ["H", 0.264, 0.4464, 0.2367], ["H", 0.8613, 0.2499, 0.8857], ["H", 0.5457, 0.127, 0.9246], ["H", 0.5508, 0.3526, 0.8928], ["H", 0.1969, 0.1118, 0.9195]]}, "structure_after_r2scan": {"lattice_angstrom": [[10.97, 0.0, 0.0], [-5.485, 9.5, 0.0], [0.0, 0.0, 23.792]], "sites_fractional": [["W", 0.1349, 0.6846, 0.0715], ["S", 0.8007, 0.3519, 0.0057], ["S", 0.8018, 0.351, 0.1378], ["W", 0.3014, 0.0171, 0.0713], ["S", 0.9673, 0.6839, 0.0058], ["S", 0.9689, 0.6854, 0.1379], ["W", 0.1342, 0.1837, 0.0699], ["S", 0.8015, 0.8514, 0.0051], ["S", 0.8025, 0.856, 0.1364], ["W", 0.3012, 0.5168, 0.0712], ["S", 0.9678, 0.1858, 0.0042], ["S", 0.9694, 0.1851, 0.1365], ["W", 0.4677, 0.8506, 0.0715], ["S", 0.1352, 0.5184, 0.0052], ["S", 0.135, 0.5175, 0.1375], ["W", 0.467, 0.3503, 0.0708], ["S", 0.1331, 0.0144, 0.0056], ["S", 0.1351, 0.0186, 0.1372], ["W", 0.6351, 0.6854, 0.0715], ["S", 0.3017, 0.3516, 0.0043], ["S", 0.2989, 0.3479, 0.136], ["W", 0.8018, 0.0196, 0.0705], ["S", 0.4682, 0.6843, 0.0055], ["S", 0.4678, 0.6832, 0.1378], ["W", 0.6344, 0.1846, 0.0718], ["S", 0.3015, 0.8507, 0.0052], ["S", 0.3014, 0.8509, 0.1374], ["W", 0.8013, 0.5182, 0.0722], ["S", 0.4684, 0.1841, 0.0058], ["S", 0.467, 0.1843, 0.1375], ["W", 0.9676, 0.851, 0.0717], ["S", 0.6354, 0.5185, 0.0056], ["S", 0.6317, 0.5163, 0.1374], ["W", 0.9684, 0.3517, 0.0711], ["S", 0.6337, 0.0175, 0.0055], ["S", 0.6346, 0.0177, 0.1372], ["O", 0.7244, 0.2146, 0.7585], ["N", 0.3376, 0.2019, 0.7762], ["O", 0.5357, 0.2448, 0.6577], ["Zr", 0.7841, 0.4871, 0.3306], ["O", 0.0555, 0.1866, 0.81], ["N", 0.5032, 0.7729, 0.7297], ["O", 0.852, 0.8902, 0.6573], ["Zr", 0.9147, 0.4704, 0.4449], ["O", 0.9414, 0.6598, 0.2876], ["O", 0.5269, 0.6367, 0.5733], ["N", 0.0389, 0.8263, 0.4815], ["Zr", 0.5688, 0.6048, 0.2572], ["O", 0.2586, 0.9723, 0.692], ["N", 0.8955, 0.3966, 0.3537], ["O", 0.0706, 0.3981, 0.4411], ["N", 0.584, 0.3381, 0.8495], ["La", 0.8177, 0.8169, 0.4343], ["Zr", 0.4453, 0.7342, 0.4893], ["Zr", 0.4327, 0.7908, 0.3354], ["Zr", 0.7464, 0.3635, 0.5579], ["O", 0.0998, 0.4172, 0.5954], ["O", 0.5608, 0.9115, 0.5335], ["Zr", 0.0657, 0.2279, 0.6341], ["O", 0.1165, 0.1038, 0.6936], ["Zr", 0.1262, 0.1221, 0.3577], ["O", 0.357, 0.4828, 0.8236], ["O", 0.9687, 0.4468, 0.7577], ["N", 0.244, 0.9659, 0.3636], ["N", 0.8187, 0.4057, 0.6462], ["N", 0.3386, 0.2686, 0.3764], ["Zr", 0.3425, 0.2086, 0.6837], ["O", 0.0504, 0.0554, 0.4338], ["La", 0.7706, 0.1363, 0.3664], ["Zr", 0.133, 0.3581, 0.5142], ["O", 0.3088, 0.0365, 0.4835], ["Zr", 0.8271, 0.91, 0.2746], ["O", 0.5638, 0.695, 0.4353], ["O", 0.8048, 0.08, 0.2569], ["O", 0.6265, 0.3113, 0.2773], ["O", 0.6981, 0.16, 0.5819], ["Zr", 0.0635, 0.7325, 0.548], ["O", 0.3986, 0.8206, 0.4216], ["O", 0.0448, 0.971, 0.2865], ["Zr", 0.2192, 0.8417, 0.4351], ["N", 0.309, 0.3194, 0.6153], ["O", 0.5507, 0.086, 0.8882], ["O", 0.2641, 0.7756, 0.5215], ["Zr", 0.4251, 0.6848, 0.8084], ["O", 0.3059, 0.1568, 0.9031], ["Zr", 0.7018, 0.179, 0.67], ["N", 0.5398, 0.0008, 0.3215], ["O", 0.1815, 0.9368, 0.8265], ["Zr", 0.7423, 0.7368, 0.5953], ["Zr", 0.1569, 0.8563, 0.2925], ["Zr", 0.6408, 0.0293, 0.8196], ["O", 0.707, 0.476, 0.7547], ["Zr", 0.0377, 0.5041, 0.6747], ["O", 0.5161, 0.9869, 0.6595], ["O", 0.8014, 0.8738, 0.5314], ["O", 0.6176, 0.6591, 0.7944], ["O", 0.5231, 0.4376, 0.4609], ["Zr", 0.3624, 0.8562, 0.712], ["O", 0.3163, 0.0064, 0.2531], ["Zr", 0.7895, 0.4065, 0.8107], ["Zr", 0.4379, 0.2248, 0.4445], ["O", 0.0363, 0.6928, 0.7057], ["O", 0.5742, 0.2174, 0.3926], ["La", 0.4313, 0.0166, 0.5691], ["N", 0.5927, 0.7768, 0.2899], ["O", 0.253, 0.7242, 0.7859], ["O", 0.854, 0.9571, 0.3534], ["Zr", 0.7118, 0.8081, 0.7354], ["Zr", 0.1169, 0.0459, 0.514], ["O", 0.8364, 0.2391, 0.8484], ["Zr", 0.1191, 0.0647, 0.7815], ["O", 0.9698, 0.8576, 0.7555], ["O", 0.4625, 0.4166, 0.7097], ["Zr", 0.4582, 0.4898, 0.3894], ["O", 0.5478, 0.8428, 0.8567], ["O", 0.0794, 0.2754, 0.3387], ["N", 0.9235, 0.5317, 0.5263], ["O", 0.6531, 0.6478, 0.6743], ["O", 0.1502, 0.952, 0.5872], ["Zr", 0.6669, 0.4627, 0.6716], ["O", 0.7849, 0.0014, 0.7752], ["O", 0.918, 0.7169, 0.6105], ["Zr", 0.1181, 0.4758, 0.3573], ["Zr", 0.4503, 0.4199, 0.5454], ["O", 0.2323, 0.7072, 0.3053], ["O", 0.3313, 0.564, 0.3674], ["La", 0.3796, 0.5604, 0.6588], ["O", 0.6047, 0.5287, 0.3296], ["O", 0.2461, 0.681, 0.6597], ["O", 0.9297, 0.5944, 0.8412], ["O", 0.659, 0.5004, 0.5839], ["O", 0.7776, 0.7178, 0.2388], ["O", 0.7558, 0.0087, 0.4453], ["O", 0.331, 0.5183, 0.5062], ["O", 0.8054, 0.56, 0.4079], ["O", 0.3633, 0.469, 0.2518], ["O", 0.802, 0.2689, 0.4854], ["O", 0.5285, 0.2607, 0.5309], ["Zr", 0.0693, 0.7359, 0.7904], ["N", 0.0042, 0.1521, 0.5497], ["Zr", 0.9462, 0.2453, 0.7598], ["O", 0.2639, 0.2571, 0.5006], ["Zr", 0.0364, 0.8733, 0.6682], ["O", 0.1384, 0.3914, 0.7027], ["Zr", 0.3928, 0.1067, 0.8394], ["Zr", 0.4505, 0.1162, 0.318], ["O", 0.4619, 0.0021, 0.7839], ["N", 0.8862, 0.1797, 0.6785], ["O", 0.1028, 0.6346, 0.4112], ["Zr", 0.7771, 0.0644, 0.5225], ["Zr", 0.4946, 0.4313, 0.7953], ["H", 0.8829, 0.6864, 0.2623], ["H", 0.712, 0.0585, 0.2447], ["H", 0.6624, 0.2912, 0.2436], ["H", 0.2701, 0.3884, 0.2511], ["H", 0.8953, 0.2463, 0.8799], ["H", 0.6078, 0.1644, 0.9124], ["H", 0.5778, 0.3547, 0.8914], ["H", 0.2127, 0.132, 0.9147]]}, "definitions": "The barrier for holes is the channel's valence edge less the insulator's, and that for electrons is the insulator's conduction edge less the channel's. By our own rule, the glass's valence edge passes over one filled level for every 20 anions, which in oxides usually puts it 0.2 to 0.7 eV under the highest, and with nitrogen can put it further. Its conduction edge passes over up to as many empty levels that are spread over fewer than ten atoms.", "run_times": ["r²SCAN and HSE06 on the channel in our DFT code, 2 runs (3 to 12 atoms): 22 to 28 s each on 16 vCPUs (AMD EPYC, Intel Xeon).", "melt, quench and vibrations of the glass with PET-MAD, 6 runs (108 atoms): 1,938 to 2,370 s each on 4 vCPUs (AMD EPYC).", "r²SCAN relaxation of the glass in our DFT code, 6 runs (108 atoms): 148 to 864 s each on 16 vCPUs (AMD EPYC, Intel Xeon).", "levels of the glass in our DFT code, once with HSE06 and twice with dielectric-dependent PBE0, 6 runs (108 atoms): 274 to 532 s each on 16 vCPUs (AMD EPYC, Intel Xeon).", "melt and quench of the film with PET-MAD, 16 runs (123 atoms): 1,666 to 1,966 s each on 4 vCPUs (AMD EPYC).", "relaxation of the sheet on the film with PET-MAD and D3, 16 runs (159 atoms): 408 to 501 s each on 4 vCPUs (AMD EPYC).", "r²SCAN+rVV10 relaxation of the stack in our DFT code, 16 runs (159 atoms): 70 to 209 s each on 16 vCPUs (AMD EPYC, Intel Xeon)."]}